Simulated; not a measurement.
{"formula": "Li2CoSn3O8", "space_group": "R-3m", "property": "magnetic ordering temperature, exchange couplings and magnons", "method": {"name": "r²SCAN+U (U = 2.3 eV on Co) fit to collinear orders' energies, with a classical Monte Carlo", "program": "The DFT code and UppASD 6.0.2", "known_error": "On oxides and fluorides with a U it was mostly too low, and came within a quarter of the measured ordering temperature for 7 of 9 in our first test but only 1 of 11 in a second, where it gave 0.1 to 2 times the measured one, and it was far too high for a ferromagnetic iodide."}, "notes": ["The couplings are from the energies of collinear orders, with the relaxed crystal held. 6 runs were made, in cells of up to 28 atoms. The k-meshes have 30 to 36 points.", "They are fitted to E = −Σ J e·e over pairs of unit vectors, so a positive J favours parallel spins. There are 3 couplings, out to 8.8 Å, which take in those of longer bonds. They have as many terms as there are energies, so nothing tests the fit.", "The magnons are from linear spin-wave theory without anisotropy.", "The Curie–Weiss temperature is much rougher than an ordering temperature, and can have the wrong sign where couplings compete.", "A coupling's neighbours are the number of such pairs that an atom of its first site has, on average.", "With the same couplings, quantum spins S would have mean-field and Curie–Weiss temperatures (S + 1)/S times as large as these classical ones.", "With a U the couplings and magnons may still be too strong. Classical spins order too low, which can hide that in the temperature.", "The values leave out spin–orbit coupling.", "The remaining notes are on the crystal's structure and ground state.", "In our tests on oxides, the gap in r²SCAN with a U missed measured ones by 0.5 eV on average, and was about as often too wide as too narrow.", "r²SCAN+U can choose the wrong magnetic order, or give one to a crystal that really has none."], "structure": {"cell": {"a": 6.241, "c": 14.929}, "sites": [["Li", "6c", 0, 0, 0.3813], ["Co", "3a", 0, 0, 0], ["Sn", "9d", 0.5, 0, 0.5], ["O", "6c", 0, 0, 0.2421], ["O", "18h", 0.1518, 0.8482, 0.0907]], "relaxed_in": "r²SCAN+U (U = 2.3 eV on Co)", "starting_structure": "a calculated one, made by putting other elements into a structure from the Materials Project or the Crystallography Open Database and relaxing it with the learned potential PET-OMat"}, "values": {"neel_temperature_K": 9.1, "mean_field_temperature_K": 14, "curie_weiss_temperature_K": -17, "model_keeps_the_order": true, "magnon_bandwidth_meV": 2.6, "fastest_magnon_speed_km_per_s": 2.0, "slowest_magnon_speed_km_per_s": 0.79, "mean_spins_with_what_they_induce_μB": {"Co": 3.0}, "chief_couplings": [{"pair": "Co–Co", "distance_Å": 6.14, "neighbours": 6, "spins": "opposed", "J_meV": -0.67}, {"pair": "Co–Co", "distance_Å": 6.24, "neighbours": 6, "spins": "parallel", "J_meV": -0.07}, {"pair": "Co–Co", "distance_Å": 8.76, "neighbours": 6, "spins": "opposed", "J_meV": 0.02}]}, "ground_state": {"method": "r²SCAN+U", "program": "dft", "energy_above_hull_meV_per_atom": 13, "magnetic_order": "antiferromagnetic"}, "notes_on_the_results": {"notes": ["All of one atom's couplings add up to: Co +3.51 meV. In such a sum each counts as positive where it favours this order. In the model, parallel spins lie 3.9 meV per spin above this order, with the structure held.", "In the model this order is stable against every small turn, so no spiral, canting or other order lies lower."]}, "run_times": {"this_property": ["r²SCAN+U single point, 2 runs (28 atoms, 32 k-points, spin-polarised): 42 to 56 s each on 4 vCPUs (Intel Xeon).", "r²SCAN+U single point, 4 runs (28 atoms, spin-polarised): from 12 s (30 k-points) to 29 s (36 k-points) on 16 vCPUs (Intel Xeon), summing to 84 s.", "UppASD, classical Heisenberg Monte Carlo temperature scan with the model's ground state and spin waves (2 spins and 18 couplings per cell, supercells of some thousands of spins): 16 s on 16 vCPUs (Intel Xeon).", "Together these used 33 vCPU-minutes."]}}